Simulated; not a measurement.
{"formula": "Fe4Te3Se", "space_group": "P1", "property": "effective masses", "method": {"name": "r²SCAN+rVV10 without spin–orbit coupling or phonons, as the bare bands' conductivity masses, averaged over each edge's carriers at 300 K", "program": "The DFT code and BoltzTraP2 26.3.1"}, "notes": ["A carrier's mass is the harmonic mean over directions.", "The distance to the next band is the least at one k-point, among the states within 0.1 eV of the edge.", "The moments are held in their order, which a real crystal may have lost at 300 K. Another order, even of nearly the same energy, can halve or double a heavy mass.", "The remaining notes are on the crystal's structure and ground state.", "In square sheets of Fe in tetrahedra, r²SCAN gives moments that are too large, and often a gap. Real crystals with such sheets are mostly metals, with smaller moments or, as in FeSe and LiFeAs, no magnetic order.", "r²SCAN+rVV10 can choose the wrong magnetic order, or give one to a crystal that really has none."], "caution": "Some of these results are doubtful; see the notes after them.", "values": {"electron_mass_mₑ": 4.0, "electron_masses_by_direction_mₑ": {"at 12° from a": 2.5, "at 20° from [01−1]": 3.9, "at 24° from the normal to the ac plane": 11}, "electron_mass_within_layers_mₑ": 3.2, "electron_density_of_states_mass_mₑ": 5.3, "effective_density_of_conduction_states_at_300_K_per_cm3": 3e+20, "distance_to_the_next_conduction_band_of_its_spin_eV": 0.03, "hole_mass_mₑ": 5.9, "hole_masses_by_direction_mₑ": {"at 25° from the normal to the bc plane": 3.0, "at 7° from [101]": 6.4, "at 7° from the normal to the ac plane": 48}, "hole_mass_within_layers_mₑ": 4.1, "hole_density_of_states_mass_mₑ": 7.3, "effective_density_of_valence_states_at_300_K_per_cm3": 4.9e+20, "distance_to_the_next_valence_band_of_its_spin_eV": 0.06}, "structure": {"cell": {"a": 3.953, "b": 6.256, "c": 7.76, "alpha": 89.13, "beta": 88.26, "gamma": 87.98}, "sites": [["Fe", "1a", 0, 0, 0], ["Fe", "1a", 0.0315, 0.0142, 0.5096], ["Fe", "1a", 0.4672, 0.9983, 0.7474], ["Fe", "1a", 0.5069, 0.0008, 0.2634], ["Te", "1a", 0.4859, 0.269, 0.0021], ["Te", "1a", 0.5261, 0.29, 0.5003], ["Te", "1a", 0.9719, 0.7225, 0.7546], ["Se", "1a", 0.0191, 0.7777, 0.2602]], "relaxed_in": "r²SCAN+rVV10", "starting_structure": "a calculated one from the Materials Project"}, "ground_state": {"method": "r²SCAN+rVV10", "program": "dft", "energy_above_hull_meV_per_atom": 0, "magnetic_order": "antiferromagnetic"}, "notes_on_the_results": {"notes": ["HSE06 puts a band edge in another valley, so the masses may differ from these.", "The gap of these bands, 0.55 eV, is well under HSE06's, 1.50, but HSE06 can overstate the gaps of such compounds, so either may be the nearer.", "The real crystal may be a metal, without these band edges.", "The magnetic cell is twice as large as the crystal's primitive cell. That folds the bands, so the next band can be the same one, brought from another wavevector.", "The remaining notes are on the crystal's structure and ground state.", "The crystal's relaxation began in space group Pmm2 with 8 atoms in the primitive cell, and didn't keep that symmetry."], "on_the_method": {"known_error": "We have no test on magnets or on bands as narrow as its electrons' and holes', whose masses depend strongly on the functional, and whose real carriers often hop as small polarons."}}, "run_times": {"this_property": ["r²SCAN+rVV10 single point with band energies, 5 runs (16 atoms, 120 k-points, spin-polarised): from 65 s (bands at 76 k-points) to 3.6 min (bands at 320 k-points) on 16 vCPUs (AMD EPYC), summing to 14 min.", "BoltzTraP2, band interpolation and Boltzmann transport (16 atoms, 16 bands, 600 irreducible k-points): 9 s on 4 vCPUs (Intel Xeon).", "Together these used 3.6 vCPU-hours."]}}